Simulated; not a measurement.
{"material": "amorphous W₅₀B₂₇Ta₁₅Si₈", "nominal_atomic_percent": {"B": 27.0, "Si": 8.0, "Ta": 15.0, "W": 50.0}, "how_its_cells_were_made": "The learned potential PET-MAD-S 1.6 cooled 6 melts of about 100 atoms (starting temperature 4500 K) at 120 K/ps, with its pressure corrected to DFT's, to 45% of their starting temperature, and then to 300 K in a few ps. VASP, in r²SCAN at one k-point, without spin, then relaxed each glass's atoms and volume at 0 K. So fast a quench leaves more disorder than a real glass has, and the composition may really crystallise or unmix.", "cell": "Number 5 of 6. One cell's values scatter about the glass's.", "atoms_in_the_cell": {"B": 27, "Si": 8, "Ta": 15, "W": 50}, "structure": {"method": "A learned potential's quench, relaxed in r²SCAN by VASP.", "cubic_cell_side_angstrom": 11.078, "positions_angstrom": {"B": [[8.44, 3.22, 1.59], [10.57, 6.28, 3.88], [7.82, 5.47, 5.33], [5.87, 7.65, 8.89], [9.26, 2.17, 9.99], [1.33, 9.46, 5.16], [3.27, 4.9, 1.6], [9.05, 9.49, 10.08], [10.05, 0.33, 2.65], [3.62, 0.9, 3.82], [0.36, 7.46, 11.05], [0.06, 4.42, 7.57], [0.95, 10.46, 0.4], [10.16, 9.27, 8.77], [1.22, 1.47, 6.51], [5.5, 2.44, 0.97], [5.62, 6.76, 10.62], [9.4, 4.67, 5.17], [2.5, 7.13, 9.07], [9.96, 3.94, 1.86], [8.77, 1.29, 5.66], [3.9, 2.79, 8.33], [6.5, 1.26, 8.6], [10.96, 1.26, 7.68], [6.26, 5.34, 2.46], [10.56, 9.34, 5.54], [5.85, 10.57, 0.3]], "Si": [[0.79, 1.95, 2.67], [2.44, 4.95, 5.2], [3.24, 10.12, 8.32], [7.11, 8.88, 5.53], [7.08, 1.04, 4.15], [4.18, 9.26, 2.17], [8.75, 7.86, 2.97], [4.28, 6.55, 5.83]], "Ta": [[6.18, 3.57, 8.44], [2.98, 3.82, 10.06], [7.93, 8.48, 8.02], [9.26, 2.34, 3.61], [0.95, 4.1, 0.89], [10.49, 6.32, 1.57], [10.65, 0.24, 9.72], [7.71, 0.68, 1.65], [2.03, 10.82, 2.86], [1.84, 8.46, 1.44], [7.6, 6.59, 1.08], [10.01, 9.44, 1.18], [0.68, 5.76, 9.21], [4.43, 4.85, 3.65], [4.02, 8.34, 10.2]], "W": [[1.74, 1.62, 0.28], [1.89, 6.06, 3.0], [10.49, 2.9, 6.18], [0.84, 10.29, 7.37], [9.05, 5.21, 7.5], [9.39, 4.46, 10.73], [9.57, 7.34, 9.98], [7.26, 5.87, 9.49], [5.67, 10.25, 9.06], [5.03, 2.14, 4.79], [6.31, 7.01, 4.0], [1.17, 8.84, 9.71], [4.8, 1.61, 10.21], [0.15, 8.36, 3.69], [6.55, 6.28, 6.91], [0.19, 4.15, 3.71], [7.46, 3.32, 5.67], [3.08, 8.24, 4.32], [3.47, 2.71, 2.05], [4.99, 0.54, 2.09], [0.32, 5.8, 5.92], [4.27, 5.99, 8.55], [4.51, 4.06, 6.44], [5.1, 10.2, 4.46], [0.07, 0.38, 4.8], [4.67, 1.13, 7.22], [4.98, 8.76, 6.91], [2.21, 2.43, 4.76], [10.12, 1.75, 0.85], [8.44, 5.12, 3.21], [9.4, 10.56, 7.01], [3.24, 10.65, 0.03], [0.06, 3.01, 9.28], [2.18, 1.28, 8.67], [2.92, 10.83, 5.74], [8.61, 2.06, 7.95], [6.51, 3.13, 2.69], [5.22, 4.64, 0.37], [6.96, 0.06, 6.64], [7.33, 2.9, 10.79], [4.63, 6.92, 1.67], [7.01, 8.67, 10.72], [2.36, 7.94, 7.09], [8.81, 10.26, 4.11], [7.91, 0.29, 10.03], [2.45, 6.32, 0.07], [10.72, 7.79, 7.35], [2.05, 3.57, 7.27], [9.05, 7.37, 5.41], [6.72, 9.25, 2.25]]}}, "density": {"method": "The volume that VASP's r²SCAN gave after the learned potential's quench.", "known_error": "Against 31 measured amorphous metals it was 3% high on average, and its root-mean-square error in a change was 9%.", "g_per_cm3": 15.2}, "resistivity": {"method": "Calculated by the Kubo–Greenwood formula, in r²SCAN without spin, by our plane-wave PAW DFT code, at 500 eV on a shifted 3×3×3 mesh. The formula's delta function is broadened to a half-width of 0.1 eV at 1/e of its height. The conductivity is averaged over the axes. The structure is VASP's relaxed one, with no thermal motion, so the temperature enters only by the Fermi function. Spin–orbit coupling, localisation beyond the cell, and a real sample's impurities, voids and surfaces are left out.", "known_error": "It narrowly missed our bar on 93 measured amorphous metals with under 40% of Mn, Fe and Co. It was about 10% low on average, and the root-mean-square error of the logarithm was 26% (32% among films), against 53% for one constant. By a split made afterwards, the 71 that are based on transition metals give 21% against 28%, with 83% of clearly different pairs in the right order, where our bar is 85%. All ten that measure over 300 µΩ cm came out at 0.4 to 0.7 of that. Only one of the 93 held nitrogen, and none was a boride or phosphide of an early transition metal.", "cautions": ["Some of these results are doubtful; see the notes after them."], "at_300_k_microohm_cm": 183.0, "at_other_broadenings_microohm_cm": {"0.05 eV": 166.0, "0.2 eV": 184.0, "0.4 eV": 166.0}, "notes_on_the_results": {"cautions": ["In this cell, the program found no broadening at which the conductivity is level at 300 K.", "Among the checked alloys that were calculated at 100 to 200 µΩ cm, one constant did as well as this method (22%), so a small difference from another such alloy may not be real."]}}, "density_of_states": {"method": "Our sums over the same levels, in r²SCAN without spin, by our plane-wave PAW DFT code, each broadened by exp(−x²/s²) with s = 0.15 eV, and counting both spins.", "known_error": "It wasn't checked against measurements. A measured Sommerfeld coefficient is larger than the bare one, by the electrons' coupling to vibrations and spins.", "at_the_fermi_level_per_ev_and_atom": 0.43}, "run_times": ["r²SCAN ground state and Kubo–Greenwood sums in our DFT code (100 atoms): 161 s on 16 vCPUs (AMD EPYC)."]}